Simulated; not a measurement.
{"formula": "Sb2Te3", "space_group": "C2/m", "property": "point defect", "of": {"defect": "Mg on Sb's site", "site": ["Sb", "4i", 0.2352, 0, 0.6837]}, "method": {"name": "DD-RSH-CAM supercell at one k-point, with the atoms held where r²SCAN+rVV10 left them after a search in PBEsol, and corrected for its size", "program": "VASP 6.6.1, with our DFT code for the band gap and the permittivities, and pydefect 0.10.1 for the correction", "known_error": "Four deep acceptors' levels were 0.4 to 1.2 eV deeper than measured."}, "notes": ["Those differ slightly, which adds to the error of any difference between the runs, and can by itself fail a check.", "Charges from +1 to −1 were calculated, in a supercell of 50 atoms whose images lie 10.2 Å apart. There, at one mean-value k-point, away from Γ, VASP relaxed eight defect structures with PBEsol, and then, with r²SCAN+rVV10, the best at each charge that the defect held. A relaxation stops, often at its first step in the second functional, once it is predicted to gain under 4 meV more in the first or 8 meV in the second, and that gain is counted. One that runs out of steps may have up to 50 meV left. The size correction (after Kumagai and Oba) uses a static permittivity of 17 to 183 by axis, from our DFT code's perturbation theory with r²SCAN. That functional gives this crystal a direct gap of only 0.43 eV, so the permittivity is a rough one, from a coarse k-mesh that avoids the points of high symmetry. Of two sites it is on the one that is lowest at a charge of −1, by 0.09 eV in PBEsol. Its other charges were started only there, and on another site its levels may differ.", "This Mg has no valence electron left to give once the defect's charge is −1, so at +1 the further holes are on the host's atoms, some of which may have formed a new bond. Only the nearest neighbours are listed, so longer bonds may be left out.", "The remaining notes are on the crystal's structure and ground state.", "Without spin–orbit coupling, a narrow gap in r²SCAN+rVV10 of a compound of Sb, Te, Hg or Tl can be too wide as well as too narrow.", "With spin–orbit coupling a gap in r²SCAN+rVV10 is usually too narrow, so it needn't be nearer the real one than the gap without."], "structure": {"cell": {"a": 15.457, "b": 4.247, "c": 10.175, "beta": 95.4}, "sites": [["Sb", "4i", 0.0185, 0, 0.2855], ["Sb", "4i", 0.2352, 0, 0.6837], ["Te", "4i", 0.1698, 0, 0.1454], ["Te", "4i", 0.3638, 0, 0.5035], ["Te", "4i", 0.427, 0, 0.1381]], "relaxed_in": "r²SCAN+rVV10", "starting_structure": "a calculated one from the Materials Project"}, "values": {"host_band_gap_eV": 0.39, "stable_charges": [1, -1], "transition_levels": [{"charges": "+1/-1", "above_valence_band_eV": 0.17, "below_conduction_band_eV": 0.21}]}, "ground_state": {"method": "r²SCAN+rVV10", "program": "our DFT code", "energy_above_hull_meV_per_atom": 35, "magnetic_order": "none"}, "notes_on_the_results": {"notes": ["VASP then ran DD-RSH-CAM on three of the defect's structures and on the perfect cell, with the atoms held. Those are the states that were stable in r²SCAN or might become so, and the hybrid hasn't tested any other charge. The valence-band top is the perfect cell's highest level, moved by r²SCAN's step from its k-point to the true top, and the gap of 0.4 eV is DD-RSH-CAM's by our DFT code. These values leave out spin–orbit coupling, which narrows the ground state's gap by 0.11 eV. DD-RSH-CAM's share of exact exchange falls from 100% at short range to 4% at long range, which is the inverse of the crystal's electronic permittivity, and is half way between at 0.4 Å.", "As the Fermi level rises through the gap, the defect's charge goes from +1 to −1. (+1/−1) lies 0.17 eV above the valence-band top and 0.21 eV below the conduction-band bottom. It takes more than one electron at once (negative U), and there the charge 0 lies 0.17 eV higher by a hydrogen-like estimate.", "Counting from the valence-band top, the study from r²SCAN+rVV10's energies, in HSE06's gap of 0.5 eV, has (+1/−1) at 0.16 eV. That puts (+1/−1) 0.35 eV below HSE06's conduction-band bottom.", "At a charge of −1, it has 5 Te at 2.80 to 2.96 Å, where Sb had 5 Te at 2.83 to 3.15 Å, and lies 0.3 Å off the site. At a charge of +1, it has 5 Te at 2.87 to 2.95 Å, where Sb had 5 Te at 2.83 to 3.15 Å, and lies 0.5 Å off the site, and one Te atom has moved 0.7 Å towards the defect's site.", "The remaining notes are on the crystal's structure and ground state.", "The crystal lies 35 meV per atom above another structure of this formula, a measured one (COD 9007590) in space group R-3m, whose strongest bonds, judged by their lengths, form layers."]}, "run_times": {"this_property": ["Our DFT code, r²SCAN DFPT permittivity and Born charges with their ground state (10 atoms, 120 k-points, 360-point k-mesh for the density and further k-points of its own for the field's response): 5.9 min on 16 vCPUs (AMD EPYC).", "Our DFT code, RPA@r²SCAN dielectric matrix at one q-point with its ground state (10 atoms, 3 k-points, 1,387 empty bands, 150 eV screening cutoff): 38 s on 16 vCPUs (AMD EPYC).", "Our DFT code, DD-RSH-CAM single point (10 atoms, 60 k-points): 3.4 min on 16 vCPUs (AMD EPYC).", "Our DFT code, DD-RSH-CAM's screened stand-in single point with band energies (10 atoms, 60 k-points, bands at 11 k-points): 5.8 min on 16 vCPUs (AMD EPYC).", "Our DFT code, r²SCAN single point, 2 runs (10 atoms): 9 s (36 k-points) and 16 s (120 k-points) on 4 vCPUs (AMD EPYC).", "Our DFT code, r²SCAN single point with band energies, 4 runs (10 atoms, 81 k-points): from 7 s (bands at 68 k-points) to 13 s (bands at 132 k-points) on 16 vCPUs (AMD EPYC), summing to 39 s.", "Our DFT code, r²SCAN single point with band energies, 3 runs (10 atoms): from 7 s (60 k-points, bands at 4 k-points) to 18 s (81 k-points, bands at 30 k-points) on 4 vCPUs (AMD EPYC), summing to 38 s.", "Our DFT code, HSE06 single point with band energies (10 atoms, 60 k-points, bands at 11 k-points): 5.7 min on 16 vCPUs (AMD EPYC).", "Our DFT code, r²SCAN DFPT permittivity and Born charges with their ground state (10 atoms, 30 k-points): 2.9 min on 16 vCPUs (AMD EPYC).", "Our DFT code, r²SCAN DFPT Γ-point phonons with their ground state (10 atoms, 30 k-points): 6.9 min on 16 vCPUs (AMD EPYC).", "pydefect, finite-size charge corrections, 9 runs: 2 to 5 s each on 4 vCPUs, summing to 24 s.", "Its runs, timed or not, include those on the perfect crystal, and the semilocal search for the defect's structures."]}}